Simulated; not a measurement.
{"step": "Ni(CH2CHCH2)* → Ni* + CH2CHCH2*", "covered_by": "Si*, 9 in the cell, or 7.8 a nm²", "face": "NiSi₂(111)", "about": "Part of a network of reactions for the thermal atomic layer deposition of NiSi2 on itself. The slab was cut from the crystal at rev-vdW-DF2's lattice (a = 5.437 Å), and is 10.9 Å thick, with its lowest 50% of atoms held and Si outermost. In rev-vdW-DF2 it had the lowest surface energy of 18 endings of 9 low-index faces that aren't polar, each in its smallest cell, at chemical potentials midway between those of the film's equilibria with its two neighbouring solids. In rev-vdW-DF2's tests of this slab with Cl, CO and an adatom, a finer k-mesh than the energies' moved an energy of adsorption by up to 0.02 eV (2.5%), a wider cell (where the site was the same) by 0.009 eV (1.1%), and more held layers by 0.01 eV (1.2%), where the percentages are of those energies' mean size.", "method": "Plane-wave PAW DFT in our DFT code. rev-vdW-DF2 made the structures and vibrations, from starts that learned potentials proposed, and r²SCAN+rVV10, optB88-vdW and RPBE are single points on those structures. optB88-vdW is close kin to rev-vdW-DF2, so their agreement shows little. RPBE has no dispersion, so it binds large fragments too weakly, to the slab and to each other. A star marks what is adsorbed. Energies are electronic, with no zero-point energy unless they say so. PET-MAD ran with D3 dispersion. The slab is Ni36Si72, with its lowest 54 atoms held, in a cell of 1.15 nm² by 30 Å, with a dipole correction. Its k-mesh is 2×2 shifted for structures and 3×3 shifted for energies, which are extrapolated from a Gaussian smearing of 0.2 eV. Each energy had a search for lower electronic states. rev-vdW-DF2's also tested for a magnet, and the other methods have spin only where it found one. In a bond or a structure the slab's atoms are marked (s) and the layer's (l), and z is from the slab's highest atom under the layer alone. Atoms count as bonded within 1.22 times the sum of their covalent radii plus 0.1 Å, and hollows of different stacking aren't told apart. Wavenumbers are with the slab held still, so by the reduced mass the stretch of a bond to one of its atoms is too low, by up to about half where that atom is much the lighter. The layer is held still too, so the stretch of a heavy atom's bond to one of its light atoms can be several times too low. The layer serves as the surface. Its atoms stay near their places in the lowest arrangement found in which all touch the slab, and none of the slab's moves by over about 1.8 Å. Each energy is taken against that layer alone. Whatever the equation names is added to the whole layer. Whether such a layer would form, or last at a process's temperature, isn't tested here. Each reactant and product is at its lowest found, in a cell of its own with the whole layer.", "the_layer_alone_in_rev-vdW-DF2": {"copies_by_their_bonds": {"Si to 1 Ni and 3 Si": 6, "Si to 1 Si": 3}, "contacts_of_bonding_length_between_copies": {"Si–Si": 9}}, "search": "The learned potential PET-MAD began 32 scans, and refined the lowest. DFT tried 2 of its lowest paths, and a lower one may exist. Moves between sites are taken to be faster than the step.", "known_errors": ["Against 15 barriers of small molecules on Ru, Rh, Ir and NiAl, derived from measurements (three are those of functionals that match molecular beams, one of them RPBE), the mean absolute error was 0.41 eV (46% of the mean size) in rev-vdW-DF2, 0.50 (55%) in r²SCAN+rVV10, 0.35 (39%) in optB88-vdW and 0.16 (18%) in RPBE. On average rev-vdW-DF2 put the 7 from the gas 0.56 eV (77%) too low, the 5 splittings on the surface 0.29 eV (31%) too low and the 3 recombinations 0.28 eV (22%) too high. In rev-vdW-DF2, 29 differences between them of over 0.2 eV (0.87 on average) were 58% off, and 86% had the right sign. So rev-vdW-DF2 missed our pass mark (0.2 eV and 25%, with differences under 50% off and 85% right in sign). RPBE met it. Trends between faces are barely tested. No measured case had a halogen, a precursor or a large ligand, or was on Mo or a silicide.", "In all 26 whole reactions that were checked against tabulated enthalpies (of metal halides, carbonyls and RuO₄), all four methods put the way from the gaseous precursor to the film too far uphill, by a mean 1.6 to 1.9 eV a molecule (47% to 57% of the mean size). Their spread doesn't show this error, and how it's shared among the steps is unknown.", "That check is of clean faces. Among spectators only two values were checked, water's binding among O on Ru and CO's barrier to burning among O on Rh (with 0.44 of a layer, against the measured 0.5), and the mean absolute error was 0.18 eV (20% of the mean size) in rev-vdW-DF2, 0.33 (37%) in r²SCAN+rVV10, 0.18 (21%) in optB88-vdW and 0.27 (30%) in RPBE. These are too few for a pass.", "A lower arrangement may exist. A fragment that is no step's reactant has seldom had such a start.", "Of 161 random states and tops on covered faces, a search twice as long from another seed found one lower by over 0.1 eV for 29 (18%), by 1.12 eV at most, and only a higher one for 25. It found one for 1 of the 2 that had none.", "In 14 random cases with no spin in the narrower cells, VASP's r²SCAN+rVV10 gave the saddles' heights over their two ends within 0.008 eV of this program's on average (1.0% of their mean size), and 0.04 eV at worst."], "outcome": "The top is a saddle that was converged on DFT's forces, with a negative curvature along its mode. DFT relaxations from its two sides gave the structures before and after it. Those could stop at 0.05 eV/Å, so either may be a shelf and no true minimum. It's the highest point of a path of several stages, not all of which DFT followed.", "top_above_the_reactants_eV": {"covered": {"r²SCAN+rVV10": 1.36, "optB88-vdW": 1.15, "RPBE": 1.05}, "clean": {"rev-vdW-DF2": 0.88, "r²SCAN+rVV10": 0.98, "optB88-vdW": 0.82, "RPBE": 0.82}}, "top_above_the_products_eV": {"covered": {"r²SCAN+rVV10": 1.95, "optB88-vdW": 1.43, "RPBE": 1.37}, "clean": {"rev-vdW-DF2": 0.6, "r²SCAN+rVV10": 0.67, "optB88-vdW": 0.58, "RPBE": 0.52}}, "reaction_energy_eV": {"covered": {"rev-vdW-DF2": -0.34, "r²SCAN+rVV10": -0.59, "optB88-vdW": -0.28, "RPBE": -0.32, "range": "0.31 eV, 81% of their mean size (0.31 eV without RPBE)", "signs": "agree"}, "clean": {"rev-vdW-DF2": 0.27, "r²SCAN+rVV10": 0.3, "optB88-vdW": 0.24, "RPBE": 0.3}}, "rise_of_the_top_from_the_clean_face_eV": {"r²SCAN+rVV10": 0.48, "optB88-vdW": 0.54, "RPBE": 0.58, "signs": "agree"}, "rates": {"about": "By transition-state theory, at kT/h over the highest in free energy of the top and the two sides, with no tunnelling, diffusion or count of equivalent paths. Where two fragments meet, a constant is per site, and is to be multiplied by both coverages. The adsorbate's atoms vibrate harmonically on a rigid slab, with imaginary modes and those under 50 cm⁻¹ raised to that, which understates the entropy of what is loosely bound. They leave out the layer's own vibrations and the entropy of its arrangements.", "°C": [200, 300, 400], "forward": {"rev-vdW-DF2_zero_point_change_to_the_top_eV": -0.04, "rev-vdW-DF2_prefactor_over_the_top_at_300_°C_per_s": "7.1e+13", "log10_rate_constant_per_s": {"rev-vdW-DF2": [1.3, 3.5, 5.1], "r²SCAN+rVV10": [-0.3, 2.2, 4.0], "optB88-vdW": [2.0, 4.1, 5.6], "RPBE": [3.0, 5.0, 6.4], "range": [3.3, 2.8, 2.4], "range_without_RPBE": [2.3, 1.9, 1.6]}}, "backward": {"rev-vdW-DF2_zero_point_change_to_the_top_eV": -0.04, "rev-vdW-DF2_prefactor_over_the_top_at_300_°C_per_s": "2.8e+14", "log10_rate_constant_per_s": {"rev-vdW-DF2": [-1.8, 1.1, 3.2], "r²SCAN+rVV10": [-6.0, -2.4, 0.2], "optB88-vdW": [-0.5, 2.2, 4.1], "RPBE": [0.2, 2.8, 4.6], "range": [6.2, 5.2, 4.4], "range_without_RPBE": [5.5, 4.6, 3.9]}}}, "in_rev-vdW-DF2": {"apart": {"Ni(CH2CHCH2)*": "Ni to 3 Ni and 4 Si; C to 1 Si", "Ni*": "Ni to 3 Ni and 5 Si", "CH2CHCH2*": "C to 1 Si (×3)"}, "along_the_path": {"before": {"eV_against_the_top_on_the_structures_mesh": -0.34, "parting_Ni1–C7_Å": 2.19, "bonded": "Ni to 1 Ni and 4 Si; C to 1 Si"}, "top": {"eV_against_the_top_on_the_structures_mesh": 0.0, "parting_Ni1–C7_Å": 3.56, "bonded": "Ni to 1 Ni and 5 Si; C to 1 Si"}, "after": {"eV_against_the_top_on_the_structures_mesh": -0.33, "parting_Ni1–C7_Å": 4.19, "bonded": "Ni to 3 Ni and 7 Si; C to 1 Si"}}, "at_the_top": {"bonds_to_the_slab_Å": {"Ni1–Si(s)": [2.22, 2.36, 2.52], "Ni1–Si(l)": [2.35, 2.41], "Ni1–Ni(s)": [2.54], "C2–Si(l)": [1.93]}, "own_bonds_Å": {"C2–H3": 1.1, "C2–H4": 1.1, "C2–C5": 1.49, "C5–H6": 1.1, "C5–C7": 1.34, "C7–H8": 1.09, "C7–H9": 1.09}, "bader_charge_e": -0.83, "bader_charges_e": {"Ni1": -0.23, "C2": -0.62, "H3": 0.03, "H4": 0.03, "C5": -0.04, "H6": 0.02, "C7": -0.05, "H8": 0.02, "H9": 0.02}, "work_function_eV": {"the_layer_alone": 4.73, "with_it": 4.52}, "wavenumbers_cm-1": "37 45 87 113 127 168 207 216 385 467 665 714 889 923 977 1011 1104 1171 1280 1372 1405 1623 2921 2970 3017 3031 3111"}}, "notes": ["On the clean face, the saddle's mode hardly changes the reacting Ni–C distance, so it's mainly another motion, such as a turn, a slide or an approach to the slab.", "The two faces' tops are bound in unlike ways, so their difference includes a change of path."], "doubts": ["Some of these results are doubtful; see the notes after them."], "notes_on_the_results": {"doubts": ["Ni(CH2CHCH2)* moves an atom of the slab or the layer by 1.07 Å, so it doesn't simply lie on the face as that was cut.", "CH2CHCH2* moves an atom of the slab or the layer by 0.78 Å, so it doesn't simply lie on the face as that was cut.", "On a rigid slab the saddle has no imaginary mode, so its lowest one is left out of the rates."]}, "run_times": ["a search for a fragment's layers with the learned potential PET-MAD (129 atoms): 3,088 s on 16 vCPUs (AMD EPYC).", "anneals by molecular dynamics, and relaxations with a learned potential, and not DFT (117 atoms): 99 s on one shared H100.", "relaxations with a learned potential, and not DFT (117 atoms): 1 s on one shared H100.", "rev-vdW-DF2 relaxation of a slab in our DFT code, 5 runs (117 atoms): 80 to 120 s each on 16 vCPUs (AMD EPYC).", "rev-vdW-DF2 single point on a slab in our DFT code, with a search for lower electronic states, 4 runs (117 to 126 atoms): 23 to 921 s each on 16 vCPUs (AMD EPYC, Intel Xeon).", "a search for a fragment's poses with the learned potential PET-MAD (126 atoms): 888 s on 16 vCPUs (AMD EPYC).", "a search for a step's saddles with the learned potential PET-MAD (126 atoms): 2,895 s on 16 vCPUs (AMD EPYC).", "rev-vdW-DF2 search for a saddle and its ends in our DFT code, with the learned potential PET-MAD choosing the steps (126 atoms): 1,022 s on 16 vCPUs (AMD EPYC).", "r²SCAN+rVV10 single point on a slab in our DFT code, with a search for lower electronic states, 2 runs (117 to 126 atoms): 459 to 540 s each on 16 vCPUs (Intel Xeon).", "optB88-vdW single point on a slab in our DFT code, with a search for lower electronic states, 2 runs (117 to 126 atoms): 50 to 76 s each on 16 vCPUs (AMD EPYC).", "RPBE single point on a slab in our DFT code, with a search for lower electronic states, 2 runs (117 to 126 atoms): 133 to 214 s each on 16 vCPUs (Intel Xeon).", "rev-vdW-DF2 force constants of an adsorbate by finite differences in our DFT code, 2 runs (126 atoms): 614 to 1,084 s each on 16 vCPUs (Intel Xeon)."]}